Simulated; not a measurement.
{"formula": "C13H11BrN2O3S", "space_group": "P2_1", "property": "band gap", "method": {"name": "HSE06, without phonons or spin–orbit coupling, but for the values that name the coupling", "program": "dft", "known_error": ""}, "notes": ["Coordinates of k are in the reciprocal axes of the conventional cell."], "values": {"band_gap_eV": 2.95, "gap_type": "direct", "valence_top_at": "zone-boundary point k = (0.5, 0.5, −0.5)", "conduction_bottom_at": "zone-boundary point k = (0.5, 0.5, −0.5)", "least_direct_gap_eV": 2.95, "band_gap_with_spin_orbit_eV": 2.95}, "structure": {"cell": {"a": 6.07, "b": 4.454, "c": 23.4, "beta": 93.93}, "sites": [["C", "2a", -0.0035, 0, 0.1686], ["C", "2a", 0.029, 0.9624, 0.7129], ["C", "2a", 0.0505, 0.2004, 0.3767], ["C", "2a", 0.0835, 0.2862, 0.7918], ["C", "2a", 0.077, 0.8348, 0.9112], ["C", "2a", 0.1167, 0.3889, 0.334], ["C", "2a", 0.1405, 0.437, 0.0938], ["C", "2a", 0.1499, 0.6207, 0.8744], ["C", "2a", 0.1622, 0.5821, 0.6278], ["C", "2a", 0.2188, 0.0988, 0.1734], ["C", "2a", 0.24, 0.8332, 0.7177], ["C", "2a", 0.2866, 0.3202, 0.1361], ["C", "2a", 0.3062, 0.6444, 0.6752], ["H", "2a", 0.1612, 0.1494, 0.4137], ["H", "2a", 0.1947, 0.6077, 0.0649], ["H", "2a", 0.2609, 0.2418, 0.7956], ["H", "2a", 0.2044, 0.6923, 0.4995], ["H", "2a", 0.2793, 0.4902, 0.3376], ["H", "2a", 0.3184, 0.5396, 0.8784], ["H", "2a", 0.2751, 0.8335, 0.2356], ["H", "2a", 0.3539, 0.8738, 0.7545], ["H", "2a", 0.4547, 0.4027, 0.1409], ["H", "2a", 0.4471, 0.7613, 0.5369], ["H", "2a", 0.4694, 0.5451, 0.6786], ["O", "2a", 0.0806, 0.2014, 0.544], ["O", "2a", 0.3627, 0.9846, 0.2133], ["O", "2a", 0.4562, 0.2153, 0.5939], ["N", "2a", 0.0484, 0.6639, 0.2472], ["N", "2a", 0.3372, 0.6009, 0.5225], ["S", "2a", 0.2611, 0.3707, 0.5713], ["Br", "2a", 0.2771, 1.0013, 0.9688]], "relaxed_in": "r²SCAN+rVV10", "starting_structure": "a measured one from the Crystallography Open Database"}, "ground_state": {"method": "r²SCAN+rVV10", "program": "dft", "energy_above_hull_meV_per_atom": 279, "band_gap_eV": 2.29, "magnetic_order": "none"}, "notes_on_the_results": {"notes": ["The conduction bands are as low at the zone-boundary point k = (0.5, 0.5, 0), to within 0.01 eV.", "Spin–orbit coupling doesn't change the gap in r²SCAN on this structure, and so is taken not to change HSE06's."]}, "run_times": {"this_property": ["HSE06 single point with band energies (62 atoms, 18 k-points, bands at 6 k-points): 63 s on 32 vCPUs (Intel Xeon).", "r²SCAN single point, 2 runs (62 atoms): 15 s (18 k-points) and 25 s (60 k-points) on 16 vCPUs (Intel Xeon).", "r²SCAN single point with band energies, 2 runs (62 atoms, 18 k-points): 24 s (bands at 13 k-points) and 47 s (bands at 52 k-points) on 16 vCPUs (Intel Xeon).", "r²SCAN+SOC single point with band energies (62 atoms, 18 k-points, with a search for the band edges over many further k-points): 3.0 min on 16 vCPUs (Intel Xeon).", "Together these used 1.8 vCPU-hours.", "Of these, the runs added for a study of the band edges with spin–orbit coupling (methods run: r²SCAN, r²SCAN+SOC) used 77 vCPU-minutes.", "A calculation may also rest on runs that weren't added for it."]}}